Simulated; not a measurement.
{"formula": "BAs", "crystal": "BAs", "space_group": "F-43m", "property": "how much a point defect lowers the lattice thermal conductivity", "of": {"defect": "C on As's site", "site": "4c (0.25, 0.25, 0.25)", "charge": -1, "unpaired_electrons": 0, "guest's_distance_from_that_site_in_r²SCAN_Å": 0.0, "masses_amu": {"C": 12.0, "As": 74.9}, "1e20_per_cm3_as_percent_of_the_atoms": 0.14}, "series": ["Defects on As's site in BAs, at a charge of −1, as scatterers of heat", "C on As's site in BAs, at each charge, as a scatterer of heat", "C on As's site in different crystals, at a charge of −1, as a scatterer of heat"], "method": {"programs": "VASP 6.6.1 for the forces, phono3py 4.13 for three-phonon scattering and the Boltzmann equation, FourPhonon 1.3 for four-phonon scattering, and our own scripts for the sum over the three lowest branches, isotope scattering (by Tamura's formula), relaxations, force constants and T-matrix", "steps": ["The defect's spin and starting structure were taken from a separate search of ours in VASP, among several structures. By that search's energies in r²SCAN, set against HSE06's band edges, this is its stable charge for Fermi levels from 0.07 to 1.83 eV above the valence-band top, in a gap of 1.83 eV.", "It was relaxed in r²SCAN in supercells of 64 and 216 sites, and from r²SCAN's structure in HSE06 and in PBEsol in 64, each at that method's own lattice constants, in a uniform background charge. Since one k-point can distort a defect in the small supercell, r²SCAN relaxed it there with 4 symmetric ones, and the force that one alone then leaves was taken out of the other two methods' relaxations. Its distances and stretching constants are given for the large supercell in r²SCAN, and for the small one in the other two.", "In each of those, force constants were calculated for the guest and its first neighbours, and for any far-moved or spin-bearing atoms and their neighbours, by moves of ±0.02 Å, with symmetry used for equivalent atoms. In r²SCAN's small supercell that was done for the nearest 17 atoms, out to about the second neighbours, and every method takes the outer ones' part from there. HSE06 and PBEsol take the change from the small supercell to the large one from r²SCAN. Further out, to about 9 Å, the change in the force constants comes from the defect's strain and the pure crystal's third-order constants.", "Each phonon's rate of scattering is the T-matrix's, which holds to all orders for one defect in an endless crystal (after Mingo and others, 2010). It's averaged over the defect's orientations, multiplied by the concentration, and added to the phonon's other rates. A rate that is given for a frequency is a weighted mean over the phonons within about 12% of it, each scaled to it as the fourth power (or within about 20% and as the square, for the pure crystal's). So near a sharp resonance it can be far from the rate at that very frequency. Mass and bonds interfere, so their separate parts don't add up to the whole. A resonance here is a frequency at which one scattering channel's phase shift rises through an odd multiple of π/2, where that channel scatters as strongly as it can. It may be sharp or very broad, and is counted only if the shift goes on by at least 0.1π before it falls back. The shifts are found with the crystal's spectrum smoothed over about 0.2% of its highest frequency, so a resonance that needs a sharper feature of that spectrum, such as a flat band's edge, isn't counted. In 200 tests on coarser grids of frequencies and wavevectors, 96% gave the same result within 3%. In the others the lowest resonance moved by up to 60%, or was found on only one grid.", "The pure crystal was relaxed in each method, at 0 K and with no thermal expansion. HSE06's was relaxed in r²SCAN with the hybrid's change in the forces and stress added, as found in a supercell of 64 atoms.", "Its harmonic force constants come from moving each atom by ±0.02 Å, in r²SCAN in a supercell of 216 atoms. HSE06's and PBEsol's are those, plus the method's own difference from r²SCAN in 64 atoms. Each supercell has one k-point, away from Γ, and a cutoff of 420 eV. The dipoles' long-range part has VASP's Born charges in PBEsol, and the electronic permittivity in r²SCAN from our DFT code.", "Its third- and fourth-order constants were fitted to the forces in small, randomly shaken supercells, in r²SCAN and in PBEsol. HSE06 has no fit of its own. It takes r²SCAN's, with the third order multiplied by 1.04, the ratio of the two methods' cubic forces in one shaken supercell.", "The conductivity is the lattice's alone, with three-phonon, four-phonon and natural isotope scattering, and is a mean over directions unless one is named. Relaxation times were summed over a mesh of 29,791 wavevectors, except in the three lowest branches, which our own script summed over 6,000 distinct ones that crowd towards Γ. There the three- and four-phonon rates are interpolated, with the three-phonon ones near Γ calculated on meshes two and four times as fine. For longer waves than were calculated, both are taken to fall as the square of the frequency. What the full solution of the Boltzmann equation adds to the relaxation times' result was taken from a mesh of 9,261 wavevectors, and the tunnelling between branches was added."], "known_error": "This method missed our pass mark against measurements at 300 K. For 11 impurities that give few free carriers, r²SCAN's added thermal resistivity is typically off by a factor of 1.6, either way, where the mark was 1.5. The worst three are off by 2.5 to 3, and the conductivity itself typically by 22%. Of 21 pairs of their samples that differ clearly, 15 are in the right order. A twelfth impurity gave no result. It's much worse for dopants that give free carriers. For five in Si, 3C-SiC and GaN, the measured added resistivity is typically four times r²SCAN's, and can be far more, probably because the carriers' own scattering is left out. So these values aren't those of a crystal with that many free carriers. The change in the force constants is cut off beyond the nearest atoms, in every method alike. Against r²SCAN's own forces for a frozen sound wave, on ten dopants, that put the bonds' part of the scattering off by about 10% in the middle of the acoustic band, and by a typical factor of 1.5 (2.7 at worst) at the lowest frequencies tested, either way. Against published calculations of 12 defects, r²SCAN's added resistivity is within 40% for nine. For three shallow dopants it's about two to four times smaller than theirs, which we haven't explained."}, "results": {"r²SCAN": {"mean_conductivity_at_300_K_without_free_carriers_W_per_m_K": {"pure": 1450, "1e17 per cm³": 1420, "1e18 per cm³": 1270, "1e19 per cm³": 680, "1e20 per cm³": 209, "1e21 per cm³": 72.2}, "defects_per_cm3_that_lower_it_by": {"a tenth": 7.8e+17, "half": 8.7e+18}, "with_1e20_defects_per_cm3": {"fall_at_300_K_percent": 86, "added_thermal_resistivity_at_300_K_m_K_per_kW": 4.1, "conductivity_at_300_K_with_part_of_the_scattering_W_per_m_K": {"the change of mass alone": 220, "the change of the bonds alone": 338}, "other_conductivities_W_per_m_K": {"at 200 K": {"pure": 2620, "with_defects": 285}, "at 400 K": {"pure": 882, "with_defects": 174}, "at 600 K": {"pure": 435, "with_defects": 135}, "with boundaries that limit free paths to 20 nm, at 300 K": {"pure": 24.7, "with_defects": 19.5}, "with boundaries that limit free paths to 100 nm, at 300 K": {"pure": 111, "with_defects": 56.5}, "with boundaries that limit free paths to 1000 nm, at 300 K": {"pure": 617, "with_defects": 131}}, "below_which_half_of_the_heat_is_carried_by_relaxation_times_at_300_K": {"frequency_THz": {"pure": 5.7}, "free_path_nm": {"pure": 870}}, "mean_scattering_rates_of_phonons_at_300_K_per_ns": {"1.5 THz": {"by_the_defects": 0.15, "by_their_mass_alone": 0.15, "by_their_bonds_alone": 0.014, "in_the_pure_crystal": 3.8}, "2 THz": {"by_the_defects": 0.45, "by_their_mass_alone": 0.45, "by_their_bonds_alone": 0.056, "in_the_pure_crystal": 7.9}, "3 THz": {"by_the_defects": 2.1, "by_their_mass_alone": 2.1, "by_their_bonds_alone": 0.53, "in_the_pure_crystal": 8.1}, "4 THz": {"by_the_defects": 8.5, "by_their_mass_alone": 6.9, "by_their_bonds_alone": 3.1, "in_the_pure_crystal": 4.7}, "6 THz": {"by_the_defects": 47, "by_their_mass_alone": 38, "in_the_pure_crystal": 3.8}, "8 THz": {"by_the_defects": 67, "by_their_mass_alone": 62, "by_their_bonds_alone": 40, "in_the_pure_crystal": 9.2}}}, "lowest_resonance": "none up to 8.8 THz, below which over 90% of the pure crystal's heat is carried", "the_guest's_neighbours": [{"to": "4 B", "distance_Å": 1.72, "stretching_constant_eV_per_Å2": 5.4}], "As's_neighbours_in_the_pure_crystal": [{"to": "4 B", "distance_Å": 2.07, "stretching_constant_eV_per_Å2": 8.2}], "principal_stiffnesses_against_moving_that_atom_alone_eV_per_Å2": {"C": [19.0, 19.0, 19.0], "As in the pure crystal": [20.2, 20.2, 20.2]}}, "HSE06": {"mean_conductivity_at_300_K_without_free_carriers_W_per_m_K": {"pure": 1620, "1e17 per cm³": 1590, "1e18 per cm³": 1400, "1e19 per cm³": 724, "1e20 per cm³": 221, "1e21 per cm³": 76.2}, "defects_per_cm3_that_lower_it_by": {"a tenth": 6.9e+17, "half": 7.8e+18}, "with_1e20_defects_per_cm3": {"fall_at_300_K_percent": 86, "added_thermal_resistivity_at_300_K_m_K_per_kW": 3.9, "conductivity_at_300_K_with_part_of_the_scattering_W_per_m_K": {"the change of mass alone": 232, "the change of the bonds alone": 365}, "other_conductivities_W_per_m_K": {"at 200 K": {"pure": 2810, "with_defects": 304}, "at 400 K": {"pure": 1010, "with_defects": 184}, "at 600 K": {"pure": 505, "with_defects": 144}, "with boundaries that limit free paths to 20 nm, at 300 K": {"pure": 25.3, "with_defects": 20.0}, "with boundaries that limit free paths to 100 nm, at 300 K": {"pure": 114, "with_defects": 58.1}, "with boundaries that limit free paths to 1000 nm, at 300 K": {"pure": 657, "with_defects": 136}}, "below_which_half_of_the_heat_is_carried_by_relaxation_times_at_300_K": {"frequency_THz": {"pure": 5.8}, "free_path_nm": {"pure": 960}}, "mean_scattering_rates_of_phonons_at_300_K_per_ns": {"1.5 THz": {"by_the_defects": 0.14, "by_their_mass_alone": 0.14, "by_their_bonds_alone": 0.011, "in_the_pure_crystal": 3.2}, "2 THz": {"by_the_defects": 0.42, "by_their_mass_alone": 0.43, "by_their_bonds_alone": 0.047, "in_the_pure_crystal": 6.8}, "3 THz": {"by_the_defects": 2.0, "by_their_mass_alone": 2.0, "by_their_bonds_alone": 0.49, "in_the_pure_crystal": 7.6}, "4 THz": {"by_the_defects": 8.2, "by_their_mass_alone": 6.6, "by_their_bonds_alone": 3.0, "in_the_pure_crystal": 4.7}, "6 THz": {"by_the_defects": 46, "by_their_mass_alone": 36, "in_the_pure_crystal": 3.5}, "8 THz": {"by_the_defects": 70, "by_their_mass_alone": 66, "by_their_bonds_alone": 34, "in_the_pure_crystal": 8.4}}}, "lowest_resonance": "none up to 8.9 THz, below which over 90% of the pure crystal's heat is carried", "the_guest's_neighbours": [{"to": "4 B", "distance_Å": 1.72, "stretching_constant_eV_per_Å2": 5.8}], "As's_neighbours_in_the_pure_crystal": [{"to": "4 B", "distance_Å": 2.06, "stretching_constant_eV_per_Å2": 8.9}], "principal_stiffnesses_against_moving_that_atom_alone_eV_per_Å2": {"C": [20.4, 20.4, 20.4], "As in the pure crystal": [21.1, 21.1, 21.1]}}, "PBEsol": {"mean_conductivity_at_300_K_without_free_carriers_W_per_m_K": {"pure": 1250, "1e17 per cm³": 1230, "1e18 per cm³": 1110, "1e19 per cm³": 625, "1e20 per cm³": 204, "1e21 per cm³": 72.8}, "defects_per_cm3_that_lower_it_by": {"a tenth": 8.8e+17, "half": 1e+19}, "with_1e20_defects_per_cm3": {"fall_at_300_K_percent": 84, "added_thermal_resistivity_at_300_K_m_K_per_kW": 4.1, "conductivity_at_300_K_with_part_of_the_scattering_W_per_m_K": {"the change of mass alone": 215, "the change of the bonds alone": 337}, "other_conductivities_W_per_m_K": {"at 200 K": {"pure": 2250, "with_defects": 284}, "at 400 K": {"pure": 770, "with_defects": 168}, "at 600 K": {"pure": 382, "with_defects": 129}, "with boundaries that limit free paths to 20 nm, at 300 K": {"pure": 24.3, "with_defects": 19.1}, "with boundaries that limit free paths to 100 nm, at 300 K": {"pure": 108, "with_defects": 54.7}, "with boundaries that limit free paths to 1000 nm, at 300 K": {"pure": 569, "with_defects": 126}}, "below_which_half_of_the_heat_is_carried_by_relaxation_times_at_300_K": {"frequency_THz": {"pure": 5.4}, "free_path_nm": {"pure": 840}}, "mean_scattering_rates_of_phonons_at_300_K_per_ns": {"1.5 THz": {"in_the_pure_crystal": 3.5}, "2 THz": {"by_their_mass_alone": 0.49, "in_the_pure_crystal": 7.3}, "3 THz": {"by_their_mass_alone": 2.4, "in_the_pure_crystal": 6.9}, "4 THz": {"by_their_mass_alone": 8.9, "in_the_pure_crystal": 4.9}, "6 THz": {"by_their_mass_alone": 48, "in_the_pure_crystal": 4.0}, "8 THz": {"by_their_mass_alone": 53}}}, "lowest_resonance": "none up to 8.4 THz, below which over 90% of the pure crystal's heat is carried", "the_guest's_neighbours": [{"to": "4 B", "distance_Å": 1.72, "stretching_constant_eV_per_Å2": 5.8}], "As's_neighbours_in_the_pure_crystal": [{"to": "4 B", "distance_Å": 2.07, "stretching_constant_eV_per_Å2": 8.4}], "principal_stiffnesses_against_moving_that_atom_alone_eV_per_Å2": {"C": [19.0, 19.0, 19.0], "As in the pure crystal": [19.5, 19.5, 19.5]}}}, "structure": {"host": {"cell_in_Å": {"r²SCAN": {"a": 4.787}, "HSE06": {"a": 4.768}, "PBEsol": {"a": 4.778}}, "sites_in_r²SCAN": [["B", "4a", 0.0, 0.0, 0.0], ["As", "4c", 0.25, 0.25, 0.25]], "starting_structure": "a measured one from the Crystallography Open Database"}, "the_guest's_place_in_r²SCAN_as_fractions_of_the_cell": [0.25, 0.25, 0.25], "nearby_atoms_in_r²SCAN_in_Å_from_the_guest_with_x_along_a_and_y_in_the_plane_of_a_and_b": [["C", 0.0, 0.0, 0.0], ["B", -0.99, -0.99, -1.0], ["B", 1.0, -0.99, 0.99], ["B", -0.99, 1.0, 0.99], ["B", 1.0, 1.0, -1.0], ["As", -2.33, -2.33, 0.0], ["As", -2.33, 0.01, -2.34], ["As", 2.34, 0.01, 2.33], ["As", 0.0, -2.33, 2.33], ["As", 2.34, -2.33, -0.01], ["As", 0.01, -2.33, -2.34], ["As", -2.33, 2.34, -0.01], ["As", -2.33, 0.0, 2.33], ["As", 0.01, 2.34, 2.33], ["As", 2.34, 2.34, 0.01], ["As", -0.01, 2.34, -2.34], ["As", 2.34, -0.01, -2.34]]}, "notes": {"on all the methods": ["These values are for this defect alone, spread at random, with no clusters or precipitates. The higher concentrations may be far more than the crystal can dissolve.", "A charged defect comes with free carriers or with other defects that balance its charge, and their own scattering is left out, as is any heat that carriers conduct. For a shallow dopant, the free carriers can scatter more than the dopant does.", "Spin–orbit coupling is left out.", "In r²SCAN, the added resistivity at 1e20 per cm³ changes by 3% without the finest mesh of wavevectors, by relaxation times, and by 2.4% if the second neighbours' own force constants come from the strain alone.", "In the small supercell, one k-point leaves a force of up to 0.15 eV/Å in r²SCAN on the structure that was relaxed with several. So the defect feels its periodic images strongly there, and the other methods' differences from r²SCAN are less sure.", "The pure crystal's own force constants and scattering rates were calculated once beforehand, in 80 core-hours, which the runs below leave out.", "VASP prints its BRMIX warning once in a charged cell's first, rough run, since that starts from neutral atoms' density. That one is harmless."]}, "run_times": ["r²SCAN relaxation in VASP, 2 runs (64 to 216 atoms): 304 to 605 s each on 32 vCPUs (AMD EPYC).", "r²SCAN relaxation in VASP (64 atoms): 45 s on 16 vCPUs (AMD EPYC).", "r²SCAN force constants in VASP (64 atoms): 432 s on 16 vCPUs (Intel Xeon).", "the change in the force constants, and the supercell's stability, 4 runs: 2 s each on 4 vCPUs (AMD EPYC, Intel Xeon).", "r²SCAN force constants in VASP (216 atoms): 1,970 s on 32 vCPUs (AMD EPYC).", "the T-matrix, and the Boltzmann equation in phono3py, 3 runs: 304 to 399 s each on 16 vCPUs (AMD EPYC).", "the scattering's phase shifts, for any resonances, 3 runs: 101 to 111 s each on 16 vCPUs (AMD EPYC).", "HSE06 relaxation in VASP (64 atoms): 201 s on 16 vCPUs (AMD EPYC).", "HSE06 force constants in VASP (64 atoms): 806 s on 16 vCPUs (Intel Xeon).", "PBEsol relaxation in VASP (64 atoms): 49 s on 16 vCPUs (AMD EPYC).", "PBEsol force constants in VASP (64 atoms): 185 s on 16 vCPUs (AMD EPYC)."]}